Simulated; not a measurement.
{"formula": "LaAgIn", "space_group": "Imm2", "property": "plasma frequency and Fermi velocity", "method": {"name": "r²SCAN", "program": "The DFT code and BoltzTraP2 26.3.1", "known_error": "In our tests on 28 metals, its plasma frequencies missed the measured ones by 13% in the median and were mostly too high, most of all in the magnets Fe and FeSn, at 1.7 and 2.6 times the measured."}, "notes": ["BoltzTraP2 interpolated the bands from 1619 irreducible k-points. The sums over the Fermi surface are at 300 K, without spin–orbit coupling. The plasma frequency is Drude's, unscreened. All electrons are taken to have one mean free path λ, which isn't calculated. Correlations that make electrons heavier are left out."], "structure": {"cell": {"a": 4.926, "b": 7.648, "c": 8.425}, "sites": [["La", "2a", 0, 0, 0], ["La", "2b", 0, 0.5, 0.0541], ["Ag", "4d", 0, 0.2198, 0.3621], ["In", "4d", 0, 0.2965, 0.6945]], "relaxed_in": "r²SCAN", "starting_structure": "a calculated one from the Alexandria database"}, "values": {"plasma_frequency_eV": 2.33, "rms_fermi_velocity_1e5_m_per_s": 3.28, "resistivity_times_mean_free_path_1e-16_ohm_m2": 33.4, "lowest_plasma_frequency_eV": 2.14, "highest_plasma_frequency_eV": 2.57, "resistivity_times_mean_free_path_along_best_axis_1e-16_ohm_m2": 27.2, "resistivity_times_mean_free_path_along_worst_axis_1e-16_ohm_m2": 42.9}, "ground_state": {"method": "r²SCAN", "program": "dft", "energy_above_hull_meV_per_atom": 0, "magnetic_order": "none"}, "notes_on_the_results": {"notes": ["The plasma frequency is 2.57 eV along a, 2.28 along b and 2.14 along c, with a root mean square of 2.33. On their own k-mesh, these sums have 0.51 states per eV and atom at the Fermi level.", "The resistivity times λ is 27.2 × 10⁻¹⁶ Ω m² along b, 33.5 along a and 42.9 along c, with a harmonic mean of 33.4."]}, "run_times": {"this_property": ["r²SCAN single point with band energies (6 atoms, 288 k-points, bands at 89 k-points): 25 s on 4 vCPUs (AMD EPYC).", "r²SCAN single point with band energies, 6 runs (6 atoms, 288 k-points): from 13 s (bands at 231 k-points) to 47 s (bands at 1,619 k-points) on 16 vCPUs (AMD EPYC), summing to 2.5 min.", "BoltzTraP2, band interpolation and Boltzmann transport, 4 runs (6 atoms, 5 bands): from 3 s (89 irreducible k-points) to 14 s (1,619 irreducible k-points) on 4 vCPUs (AMD EPYC), summing to 25 s.", "Together these used 43 vCPU-minutes."]}}